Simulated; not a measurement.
{"formula": "Gd2O3", "space_group": "Ia-3", "property": "the gap and the moments in a hybrid functional", "method": {"name": "a hybrid functional, starting from the crystal as relaxed in r²SCAN", "program": "dft", "settings": {"hybrid": "r2SCANh"}, "run_in": "r²SCANh", "as_run": ["The DFT code calculated the crystal as relaxed in r²SCAN, with no atom moved and in its magnetic order, in r²SCANh, which has 10% exact exchange at every range, with the rest of exchange and correlation from r²SCAN."], "in_general": "Bands and any moments are made self-consistent in the hybrid from the ground state's magnetic order, with atoms held and without spin–orbit coupling. The less a crystal screens, the more exact exchange it needs. In our tests against 125 nonmagnetic solids' measured gaps, HSE06 was mostly nearer where PBE0 gave under 5 eV, which averaged 0.5 too wide. PBE0 was nearer above. Beyond 6.5 eV both fell short. The DFT code gives the levels and the moments, and our own scripts find the band edges among them."}, "notes": ["The DFT code calculated the crystal as relaxed in r²SCAN, with no atom moved and in its magnetic order, in r²SCANh, which has 10% exact exchange at every range, with the rest of exchange and correlation from r²SCAN."], "structure": {"cell": {"a": 10.801}, "sites": [["Gd", "8a", 0, 0, 0], ["Gd", "24d", 0.2813, 0, 0.25], ["O", "48e", 0.0993, 0.1408, 0.6292]], "relaxed_in": "r²SCAN", "starting_structure": "a measured one from the Crystallography Open Database"}, "values": {"band_gap_by_r²SCANh_in_eV": 4.86}, "notes_on_the_results": {"notes": ["Band gap (r²SCANh): 4.86 eV, indirect, from H to Γ. Both edges belong to the spin of the positive moments. The least direct gap within one spin is 4.89 eV, at Γ. r²SCAN's own gap is 3.91 eV, and its least direct gap within one spin is 3.95 eV.", "Moments in r²SCANh: Gd1 6.88 (6.86 before), Gd2 6.87 (6.85 before) μB, with a net moment of 0.00 μB per formula unit."]}, "run_times": {"this_calculation": ["r²SCANh single point with band energies (40 atoms, 2×2×2 k-mesh, bands at 1 k-point, spin-polarised): 51 s on 32 vCPUs (AMD EPYC)."]}}